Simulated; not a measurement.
{"formula": "CoCuSb", "space_group": "P4/nmm", "property": "magnetic ordering temperature, exchange couplings and magnons", "method": {"name": "r²SCAN linear response, with a classical Monte Carlo", "program": "The DFT code and UppASD 6.0.2"}, "notes": ["The spins are turned slightly, with all the electrons free to relax, and the energy is mapped on E = −Σ J e·e over pairs of unit vectors, so a positive J favours parallel spins.", "The Curie–Weiss temperature is much rougher than an ordering temperature, and can have the wrong sign where couplings compete.", "A coupling's neighbours are the number of such pairs that an atom of its first site has, on average.", "The values leave out spin–orbit coupling.", "The remaining notes are on the crystal's structure and ground state.", "r²SCAN puts the magnetic metals Cr, Fe and Co too low in energy beside many of their compounds, so one that has been made can seem unstable, most of all where that element is among its competing phases.", "r²SCAN can give a metal moments that are too large, or that the real one lacks, and can choose the wrong order."], "values": {"curie_temperature_K": 594, "mean_field_temperature_K": 839, "curie_weiss_temperature_K": 839, "model_keeps_the_order": true, "magnon_bandwidth_meV": 582, "spin_wave_stiffness_meV_Å2": 784, "exchange_stiffness_pJ_per_m": 9.4, "mean_spins_with_what_they_induce_μB": {"Co": 1.4}, "chief_couplings": [{"pair": "Co–Co", "distance_Å": 2.79, "neighbours": 4, "J_meV": 43.6}, {"pair": "Co–Co", "distance_Å": 3.95, "neighbours": 4, "J_meV": 7.0}, {"pair": "Co–Co", "distance_Å": 5.58, "neighbours": 4, "J_meV": -3.4}, {"pair": "Co–Co", "distance_Å": 6.62, "neighbours": 8, "J_meV": -0.6}, {"pair": "Co–Co", "distance_Å": 7.19, "neighbours": 8, "J_meV": 2.0}, {"pair": "Co–Co", "distance_Å": 8.2, "neighbours": 8, "J_meV": 0.9}]}, "structure": {"origin_choice": 2, "cell": {"a": 3.948, "c": 6.004}, "sites": [["Co", "2a", 0.75, 0.25, 0], ["Cu", "2c", 0.25, 0.25, 0.2726], ["Sb", "2c", 0.25, 0.25, 0.7136]], "relaxed_in": "r²SCAN", "starting_structure": "a calculated one from the Alexandria database"}, "ground_state": {"method": "r²SCAN", "program": "dft", "energy_above_hull_meV_per_atom": 126, "magnetic_order": "ferromagnetic"}, "notes_on_the_results": {"notes": ["In this calculation it is a metal.", "All of one atom's couplings add up to: Co +217 meV. The model fades them out between 12 and 24 Å, and each sum is of the faded ones, though the chief couplings are given whole.", "In the model this order is stable against every small turn, so no spiral, canting or other order lies lower.", "The magnons are from linear spin-wave theory without anisotropy. Their stiffness is the geometric mean of three principal values that run from 600 to 890 meV Å². The higher magnons would be broadened by the electrons' spin flips.", "The response is on a k-mesh of 1,000 points, with a smearing of 0.1 eV.", "A metal's distant couplings converge slowly. In our test on 142 metals of up to 16 atoms, by the force theorem, a k-mesh 1.5 times as fine, with the couplings faded out by 36 Å, changed the mean-field temperature by a median 1%. It changed those stiffnesses and magnon speeds that we would give as values by a median 3%, and one in ten by over 14%, and it reversed the order's stability against small turns in 9 of the metals."]}, "run_times": {"this_property": ["r²SCAN single point (6 atoms, 150 k-points, spin-polarised, light settings): 6 s on 4 vCPUs (Intel Xeon).", "r²SCAN single point with exchange couplings (6 atoms, 1,000 k-points, spin-polarised): 6.2 min on 4 vCPUs (Intel Xeon).", "UppASD, classical Heisenberg Monte Carlo temperature scan with the model's ground state and spin waves (2 spins and 1,230 couplings per cell, supercells of some thousands of spins): 4.2 min on 4 vCPUs (AMD EPYC).", "Together these used 42 vCPU-minutes."]}}